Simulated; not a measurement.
{"formula": "RaAl2As2O7", "space_group": "R32", "property": "relaxed structure and formation energy", "method": {"name": "r²SCAN", "program": "dft", "known_error": "On oxides and halides in our tests, it missed measured formation enthalpies by 0.07 eV per atom and volumes by 1% on average."}, "notes": ["A learned potential took the relaxation's first steps, and DFT finished it. No distortion of lower symmetry was looked for, except any that an order of spins or orbitals brings, so the crystal may be unstable against one.", "The values with spin–orbit coupling rest on a further run, with no atom moved. All the others leave it out.", "The hull is built from a list of measured and predicted phases of these elements, in the same method. Most of those were relaxed by a learned potential and then loosely by DFT, which in a few left the potential's cell as it was.", "A label such as O1 counts that element's sites, in the structure's order.", "The formation energy is relative to bcc Ra, fcc Al, black As (not its usual form) and O₂ molecules.", "Our list of phases has no other structure of this formula, so none was compared.", "Nearly all the compounds of Ra from which the hull is built are copies of like elements' compounds, so a missing competing phase is likelier than usual.", "Radium has no stable isotope, so this crystal is radioactive.", "The gap in r²SCAN is typically 20 to 30% too narrow, by our tests."], "values": {"formation_energy_eV_per_atom": -2.531, "energy_above_hull_meV_per_atom": 0, "cohesive_energy_eV_per_atom": 5.39, "band_gap_eV": 4.9, "gap_is_direct": false, "least_direct_gap_eV": 4.93, "density_g_per_cm3": 4.44, "volume_Å3_per_atom": 16.88, "magnetic_order": "none", "formation_energy_with_spin_orbit_eV_per_atom": -2.529, "band_gap_with_spin_orbit_eV": 4.89, "least_direct_gap_with_spin_orbit_eV": 4.92, "dimensions_of_bonding": 3, "is_polar": false, "nearest_neighbours_Å": {"Al–O": 1.69, "As–O": 1.78, "Ra–O": 2.91}, "neighbours": {"Ra": "12 O (6 at 2.91 and 6 at 3.41 Å)", "Al": "4 O (1 at 1.69 and 3 at 1.77 Å) [AlO₄ tetrahedron, angles 105 to 114°]", "As": "3 O at 1.78 Å [AsO₃ trigonal pyramid]", "O1": "2 Al at 1.69 Å (180° apart)", "O2": "1 Al at 1.77 Å, 1 As at 1.78 Å (Al–O–As 122°) and 2 Ra at 2.91 and 3.41 Å"}, "shortest_distances_of_other_pairs_Å": {"Al–Al": 3.38, "Ra–Al": 3.91}, "lowest_mixture_of_other_formulas": [{"formula": "Al2O3", "space_group": "R-3c", "share_of_atoms": 0.417, "formation_energy_eV_per_atom": -3.308, "structure_is_from": "the Materials Project"}, {"formula": "Ra2As6O11", "space_group": "P-1", "share_of_atoms": 0.372, "formation_energy_eV_per_atom": -1.768, "structure_is_by_analogy": true}, {"formula": "Ra3(AsO4)2", "space_group": "R-3m", "share_of_atoms": 0.191, "formation_energy_eV_per_atom": -2.455, "structure_is_by_analogy": true}, {"formula": "As", "share_of_atoms": 0.02}], "energy_above_that_mixture_meV_per_atom": -24}, "structure": {"cell": {"a": 5.357, "c": 24.45}, "sites": [["Ra", "3a", 0, 0, 0], ["Al", "6c", 0, 0, 0.4308], ["As", "6c", 0, 0, 0.2274], ["O", "3b", 0, 0, 0.5], ["O", "18f", 0.0108, 0.4504, 0.9314]], "relaxed_in": "r²SCAN", "before_relaxation": {"source": "a guess, made by putting other elements into another crystal's structure, with its cell estimated from like compounds, by learned potentials and a fit to DFT's volumes", "space_group": "R32", "cell": {"a": 5.342, "c": 24.412}, "sites": [["Ra", "3a", 0, 0, 0], ["Al", "6c", 0, 0, 0.4309], ["As", "6c", 0, 0, 0.2276], ["O", "3b", 0, 0, 0.5], ["O", "18f", 0.0107, 0.4472, 0.932]]}}, "notes_on_the_results": {"notes": ["Through its 12 O, Ra shares edges with 6 Ra, 6 Al and 6 As. Through its 4 O, Al shares edges with 3 Ra, and corners with 1 Al (Al–O–Al 180°) and 3 As. Through its 3 O, As shares edges with 3 Ra, and corners with 3 Al.", "The relaxed crystal is itself among the listed phases, one built by analogy with a form of BaAl₂As₂O₇.", "No moments survive from a start with parallel spins.", "The band gap is indirect, from a point near k = (0.22, 0.22, 0) to a point near k = (0.25, 0.38, 1). The least direct gap lies at a point near k = (0.25, 0.38, 1). Here k is in the reciprocal axes of the conventional cell."]}, "run_times": {"relaxation_and_ground_state": ["The learned potential PET-MAD, first guess at the structure, which DFT may not use (12 atoms): 22 s on 4 vCPUs (AMD EPYC).", "r²SCAN single point, 3 runs (12 atoms): from 5 s (32 k-points) to 15 s (196 k-points) on 4 vCPUs (AMD EPYC), summing to 34 s.", "r²SCAN relaxation (12 atoms, 49 k-points, 8 steps): 37 s on 4 vCPUs (AMD EPYC).", "r²SCAN single point with band energies, 2 runs (12 atoms, 49 k-points): 12 s (bands at 27 k-points) and 15 s (bands at 37 k-points) on 4 vCPUs (AMD EPYC).", "r²SCAN+SOC single point with band energies (12 atoms, 32 k-points, bands at 11 k-points): 22 s on 16 vCPUs (Intel Xeon).", "Together these used 14 vCPU-minutes."]}}